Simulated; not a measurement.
{"step": "Rh(EtCp)(cod)* → Rh(EtCp)* + cod*", "covered_by": "CO*, 13 in the cell, or 7.3 a nm²", "abbreviations": {"EtCp": "ethylcyclopentadienyl, C7H9", "cod": "1,5-cyclooctadiene, C8H12"}, "face": "Rh(211)", "about": "Part of a network of reactions for the thermal atomic layer deposition of Rh on itself. The slab was cut from the crystal at rev-vdW-DF2's lattice (a = 3.811 Å), and is 8.4 Å thick, with its lowest 50% of atoms held. It has (111) terraces three atoms wide, between (100) steps. In rev-vdW-DF2's tests of this slab with Cl, CO and an adatom, a finer k-mesh than the energies' moved an energy of adsorption by up to 0.02 eV (1.3%), a wider cell (where the site was the same) by 0.006 eV (0.4%), and more held layers by 0.03 eV (1.7%), where the percentages are of those energies' mean size. The clean slab has no moment in rev-vdW-DF2, but r²SCAN+rVV10 has a magnetic state that is 2 meV an atom lower, which isn't used.", "method": "Plane-wave PAW DFT in our DFT code. rev-vdW-DF2 made the structures and vibrations, from starts that learned potentials proposed, and r²SCAN+rVV10, optB88-vdW and RPBE are single points on those structures. optB88-vdW is close kin to rev-vdW-DF2, so their agreement shows little. RPBE has no dispersion, so it binds large fragments too weakly, to the slab and to each other. A star marks what is adsorbed. Energies are electronic, with no zero-point energy unless they say so. PET-MAD ran with D3 dispersion. The slab is Rh120, with its lowest 60 atoms held, in a cell of 1.78 nm² by 30 Å, with a dipole correction. Its k-mesh is 2×2 shifted for structures and 2×2 shifted for energies, which are extrapolated from a Gaussian smearing of 0.2 eV. Each energy had a search for lower electronic states. rev-vdW-DF2's also tested for a magnet, and the other methods have spin only where it found one. In a bond or a structure the slab's atoms are marked (s) and the layer's (l), and z is from the slab's highest atom under the layer alone. Atoms count as bonded within 1.22 times the sum of their covalent radii plus 0.1 Å, and hollows of different stacking aren't told apart. Wavenumbers are with the slab held still, so by the reduced mass the stretch of a bond to one of its atoms is too low, by up to about half where that atom is much the lighter. The layer is held still too, so the stretch of a heavy atom's bond to one of its light atoms can be several times too low. The layer's copies are spectators, and whatever the equation names is added to them. Every structure has that same count, which stay whole on the slab but are arranged anew, and its energy is taken against the layer alone, as its own search arranged it, which needn't be the lowest way. What is added can squeeze the spectators into the rest of a small cell, which can cost more than on a wide face at this coverage. Only a metal atom that is added, bare or in a complex, may bond to spectators, and not if one of its ligands is their like. Any other bond to one counts as another species, and so as another step. Whether such a layer would form, or last at a process's temperature, isn't tested here. Each reactant and product is at its lowest found, in a cell of its own with the whole layer. But Rh(EtCp)(cod)* was sought by landing the free molecule, so a lower form may lie behind a barrier. A path may pass through such a form, and the values still count from the given one.", "the_layer_alone_in_rev-vdW-DF2": {"copies_by_their_bonds": {"C to 2 Rh": 9, "C to 3 Rh": 4}}, "search": "The learned potential PET-MAD began 64 scans, tried tops in 192 further arrangements of the spectators, and refined the lowest. A further search put DFT's top on the clean face among the spectators. DFT tried only the lowest few paths, and a lower one may exist. Moves between sites, of the spectators too, are taken to be faster than the step.", "known_errors": ["Against 15 barriers of small molecules on Ru, Rh, Ir and NiAl, derived from measurements (three are those of functionals that match molecular beams, one of them RPBE), the mean absolute error was 0.41 eV (46% of the mean size) in rev-vdW-DF2, 0.50 (55%) in r²SCAN+rVV10, 0.35 (39%) in optB88-vdW and 0.16 (18%) in RPBE. On average rev-vdW-DF2 put the 7 from the gas 0.56 eV (77%) too low, the 5 splittings on the surface 0.29 eV (31%) too low and the 3 recombinations 0.28 eV (22%) too high. In rev-vdW-DF2, 29 differences between them of over 0.2 eV (0.87 on average) were 58% off, and 86% had the right sign. So rev-vdW-DF2 missed our pass mark (0.2 eV and 25%, with differences under 50% off and 85% right in sign). RPBE met it. Trends between faces are barely tested. No measured case had a halogen, a precursor or a large ligand, or was on Mo or a silicide.", "In all 26 whole reactions that were checked against tabulated enthalpies (of metal halides, carbonyls and RuO₄), all four methods put the way from the gaseous precursor to the film too far uphill, by a mean 1.6 to 1.9 eV a molecule (47% to 57% of the mean size). Their spread doesn't show this error, and how it's shared among the steps is unknown.", "That check is of clean faces. Among spectators only two values were checked, water's binding among O on Ru and CO's barrier to burning among O on Rh (with 0.44 of a layer, against the measured 0.5), and the mean absolute error was 0.18 eV (20% of the mean size) in rev-vdW-DF2, 0.33 (37%) in r²SCAN+rVV10, 0.18 (21%) in optB88-vdW and 0.27 (30%) in RPBE. These are too few for a pass.", "A lower arrangement may exist. A fragment that is no step's reactant has seldom had such a start.", "Of 161 random states and tops on covered faces, a search twice as long from another seed found one lower by over 0.1 eV for 29 (18%), by 1.12 eV at most, and only a higher one for 25. It found one for 1 of the 2 that had none.", "In 14 random cases with no spin in the narrower cells, VASP's r²SCAN+rVV10 gave the saddles' heights over their two ends within 0.008 eV of this program's on average (1.0% of their mean size), and 0.04 eV at worst."], "outcome": "The top is a saddle that was converged on DFT's forces, with a negative curvature along its mode. DFT relaxations from its two sides gave the structures before and after it. Those could stop at 0.05 eV/Å, so either may be a shelf and no true minimum. It's the highest point of a path of several stages, not all of which DFT followed. The reactants are still whole on both sides of this saddle, so it only changes how they're bound. A further search went on from there towards the products, and its top lies 0.20 eV lower in rev-vdW-DF2.", "top_above_the_reactants_eV": {"covered": {"rev-vdW-DF2": 2.27, "r²SCAN+rVV10": 2.44, "optB88-vdW": 2.18, "RPBE": 2.05, "range": "0.39 eV, 17% of their mean size (0.26 eV without RPBE)"}, "clean": {"rev-vdW-DF2": 0.43, "r²SCAN+rVV10": 0.47, "optB88-vdW": 0.45, "RPBE": 0.39}}, "top_above_the_free_molecule_eV": {"covered": {"rev-vdW-DF2": 0.22, "r²SCAN+rVV10": -0.29, "optB88-vdW": 0.09, "RPBE": 4.49, "range": "4.78 eV, 376% of their mean size (0.51 eV without RPBE)", "signs": "differ"}, "clean": {"rev-vdW-DF2": -2.82, "r²SCAN+rVV10": -3.42, "optB88-vdW": -2.72, "RPBE": 0.7}}, "entrance": "PET-MAD pressed the molecule through the layer onto the slab and lifted it off in several ways, and DFT relaxed only the highest point of the lowest one or two, with the height of its centre held and springs that keep its bonds from stretching far, which can raise it. A point whose layer then moved by over 0.8 Å is passed over, so the easiest way in may be lower. It lay 5.0 Å from the slab, and at -0.70 eV against the free molecule in rev-vdW-DF2. So no clear barrier over the gas was seen, but the potential may hide one further in. The layer moved by up to 0.4 Å in that relaxation, so a point further in may lie higher.", "rates": {"about": "By transition-state theory, at kT/h over the highest in free energy of the top and the two sides, with no tunnelling, diffusion or count of equivalent paths. Where two fragments meet, a constant is per site, and is to be multiplied by both coverages. The adsorbate's atoms vibrate harmonically on a rigid slab, with imaginary modes and those under 50 cm⁻¹ raised to that, which understates the entropy of what is loosely bound. They leave out the layer's own vibrations and the entropy of its arrangements. The products apart have no energy here, so no rise to them is counted.", "°C": [200, 300, 400], "forward": {"rev-vdW-DF2_zero_point_change_to_the_top_eV": -0.1, "rev-vdW-DF2_prefactor_over_the_top_at_300_°C_per_s": "5.8e+12", "log10_rate_constant_per_s": {"rev-vdW-DF2": [-10.4, -6.3, -3.5], "r²SCAN+rVV10": [-12.2, -7.9, -4.8], "optB88-vdW": [-9.5, -5.6, -2.8], "RPBE": [-8.0, -4.4, -1.8], "range": [4.2, 3.5, 3.0], "range_without_RPBE": [2.7, 2.3, 2.0]}}, "from_the_gas": {"about": "Of an ideal gas that is trapped at every collision, and then either leaves or takes this step, on 15 sites a nm². It assumes a free way to where the path begins, which may be a ready hole in the layer, so the real chance may be orders of magnitude lower.", "collisions_per_site_and_s_at_10_Pa": [4600.0, 4200.0, 3900.0], "log10_chance_per_collision_if_the_way_in_is_free": {"rev-vdW-DF2": [-9.1, -8.6, -8.3], "r²SCAN+rVV10": [-3.7, -4.1, -4.4], "optB88-vdW": [-7.7, -7.5, -7.3], "RPBE": [-54.6, -46.2, -40.2], "range": [50.9, 42.1, 35.8], "range_without_RPBE": [5.4, 4.5, 3.9]}}}, "in_rev-vdW-DF2": {"apart": {"Rh(EtCp)(cod)*": "Rh to 3 Rh; C to 1 Rh (×4)"}, "along_the_path": {"before": {"eV_against_the_top_on_the_structures_mesh": -1.11, "parting_Rh1–C28_Å": 2.13, "bonded": "Rh to 2 Rh; C to 1 Rh (×2); H to 1 Rh"}, "top": {"eV_against_the_top_on_the_structures_mesh": 0.0, "parting_Rh1–C28_Å": 2.13, "bonded": "Rh to 3 Rh; C to 1 Rh (×2); H to 1 Rh"}, "after": {"eV_against_the_top_on_the_structures_mesh": -0.01, "parting_Rh1–C28_Å": 2.14, "bonded": "Rh to 3 Rh; C to 1 Rh (×2)"}}, "at_the_top": {"bonds_to_the_slab_Å": {"Rh1–Rh(s)": [2.65, 2.69, 2.9], "C18–Rh(s)": [2.38], "C30–Rh(s)": [2.17], "H31–Rh(s)": [2.01]}, "own_bonds_Å": {"C2–C6": 1.54, "Rh1–C9": 2.3, "C6–C9": 1.49, "Rh1–C10": 2.32, "C9–C10": 1.43, "Rh1–C12": 2.28, "C10–C12": 1.43, "Rh1–C14": 2.21, "C12–C14": 1.43, "Rh1–C16": 2.22, "C9–C16": 1.44, "C14–C16": 1.43, "Rh1–C20": 2.14, "C18–C20": 1.45, "C20–C22": 1.52, "C22–C25": 1.55, "Rh1–C28": 2.13, "C25–C28": 1.52, "C28–C30": 1.48, "C30–C32": 1.51, "C18–C35": 1.5, "C32–C35": 1.54}, "bader_charge_e": 0.69, "bader_charges_e": {"Rh1": 0.42, "C2": 0.04, "C6": 0.07, "C9": -0.04, "C10": -0.08, "C12": -0.08, "C14": -0.06, "C16": -0.09, "C18": -0.09, "C20": -0.09, "C22": 0.04, "C25": 0.05, "C28": -0.08, "C30": -0.09, "C32": 0.02, "C35": 0.03}, "work_function_eV": {"the_layer_alone": 6.81, "with_it": 5.28}, "wavenumbers_cm-1": "44i 55 58 59 70 99 103 116 132 146 167 182 201 203 215 264 292 312 326 328 339 351 358 420 433 512 531 550 580 596 617 646 712 763 776 785 788 799 801 824 829 833 847 858 888 908 914 937 953 954 956 994 1004 1012 1014 1026 1035 1038 1046 1072 1108 1125 1150 1162 1188 1191 1207 1215 1230 1244 1246 1259 1288 1289 1297 1322 1328 1334 1346 1356 1362 1375 1380 1389 1430 1434 1439 1442 1451 1461 2595 2759 2814 2918 2923 2927 2935 2946 2947 2952 2974 2987 2993 3014 3019 3030 3036 3099 3134 3136 3150", "to_the_nearest_spectators_Å": ["H31–O(l) 2.19", "H19–O(l) 2.28", "H11–O(l) 2.39"], "structure_Å": "Rh1 0.00 0.00 2.10; C2 2.31 3.36 4.53; H3 2.08 4.35 4.96; H4 2.71 2.72 5.32; H5 3.08 3.51 3.77; C6 1.03 2.76 3.91; H7 0.64 3.45 3.15; H8 0.26 2.64 4.69; C9 1.34 1.44 3.29; C10 1.97 1.23 2.02; H11 2.29 2.01 1.35; C12 2.26 -0.17 1.89; H13 2.86 -0.62 1.10; C14 1.80 -0.84 3.07; H15 1.90 -1.90 3.27; C16 1.24 0.15 3.94; H17 0.85 -0.02 4.93; C18 -2.57 0.78 1.92; H19 -2.64 1.76 1.43; C20 -1.71 0.81 3.09; H21 -1.38 1.82 3.34; C22 -2.03 -0.09 4.28; H23 -1.55 0.34 5.18; H24 -3.12 -0.07 4.49; C25 -1.54 -1.54 4.05; H26 -0.68 -1.75 4.70; H27 -2.31 -2.28 4.33; C28 -1.10 -1.75 2.61; H29 -0.38 -2.58 2.51; C30 -2.13 -1.81 1.55; H31 -2.03 -2.80 1.04; C32 -3.56 -1.53 1.96; H33 -4.23 -2.01 1.22; H34 -3.80 -2.01 2.93; C35 -3.84 -0.02 1.98; H36 -4.46 0.24 1.10; H37 -4.42 0.28 2.86; Rh(s) -1.90 -0.37 -0.06; Rh(s) -0.03 1.48 -0.15; Rh(s) 0.55 -1.24 -0.18; Rh(s) -1.41 -2.90 -0.88; O(l) -3.09 -4.64 1.56; O(l) -4.61 2.90 1.51; O(l) 2.20 4.40 1.38"}}, "notes": ["On the clean face, the reactants are still whole on both sides of the saddle, so it only changes how they're bound.", "In RPBE the reactant lies above the free molecule at this structure, so barriers and rates from that state mean little there."], "doubts": ["Some of these results are doubtful; see the notes after them."], "notes_on_the_results": {"doubts": ["Rh(EtCp)(cod)* on the clean face has a ring that lies on the slab, and holds its Rh by only one carbon, so it's well on the way to splitting.", "In rev-vdW-DF2 1 of 5 starts of Rh(EtCp)(cod)* on the clean face didn't stay as they were. The lowest of those became Rh(cod)* + (EtCp)*, 1.08 eV below the given state, which may be short-lived.", "The top, with the layer, moves an atom of the slab by about 0.9 Å, so it doesn't simply lie on the face as that was cut."]}, "run_times": ["a search for a fragment's layers with the learned potential PET-MAD (192 atoms): 8,826 s on 16 vCPUs (AMD EPYC).", "anneals by molecular dynamics, and relaxations with a learned potential, and not DFT (146 atoms): 90 s on one shared H100.", "relaxations with a learned potential, and not DFT (146 atoms): 2 s on one shared H100.", "rev-vdW-DF2 relaxation of a slab in our DFT code, 5 runs (146 atoms): 480 to 1,630 s each on 16 vCPUs (AMD EPYC, AMD EPYC 9755, Intel Xeon).", "rev-vdW-DF2 single point on a slab in our DFT code, with a search for lower electronic states, 4 runs (146 to 183 atoms): 138 to 908 s each on 16 vCPUs (AMD EPYC).", "a search for a fragment's poses with the learned potential PET-MAD (157 atoms): 3,440 s on 16 vCPUs (AMD EPYC).", "a search for a step's saddles with the learned potential PET-MAD, 4 runs (157 to 183 atoms): 2,231 to 8,965 s each on 16 vCPUs (AMD EPYC, Intel Xeon).", "a search for a fragment's poses among spectators with the learned potential PET-MAD (183 atoms): 2,257 s on 16 vCPUs (AMD EPYC).", "rev-vdW-DF2 search for a saddle and its ends in our DFT code, with the learned potential PET-MAD choosing the steps, 3 runs (183 atoms): 4,714 to 36,915 s each on 16 vCPUs (Intel Xeon).", "r²SCAN+rVV10 single point on a slab in our DFT code, with a search for lower electronic states, 2 runs (146 to 183 atoms): 292 to 1,346 s each on 16 vCPUs (AMD EPYC, Intel Xeon).", "optB88-vdW single point on a slab in our DFT code, with a search for lower electronic states, 2 runs (146 to 183 atoms): 104 to 115 s each on 16 vCPUs (AMD EPYC).", "RPBE single point on a slab in our DFT code, with a search for lower electronic states, 2 runs (146 to 183 atoms): 94 to 108 s each on 16 vCPUs (AMD EPYC, Intel Xeon).", "rev-vdW-DF2 relaxation of a held top in our DFT code, with the learned potential PET-MAD choosing the steps (183 atoms): 867 s on 16 vCPUs (Intel Xeon).", "rev-vdW-DF2 force constants of an adsorbate by finite differences in our DFT code, 7 runs (183 atoms): 1,900 to 3,411 s each on 16 vCPUs (AMD EPYC, Intel Xeon)."]}